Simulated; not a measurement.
{"formula": "Ti5CoPd4", "space_group": "Pmm2", "property": "relaxed structure and formation energy", "method": {"name": "r²SCAN", "program": "dft", "known_error": "On magnetic metals in our tests, it missed measured formation enthalpies by 0.08 eV per atom and volumes by 2% on average. Its competing phases and elements may have used any of our builds. Put on one zero, their energies agreed within 0.13 meV per atom in nine of ten, but about one magnetic run in fifty ended in another state."}, "notes": ["A learned potential took the relaxation's first steps, and DFT finished it. No distortion of lower symmetry was looked for, except any that an order of spins or orbitals brings, so the crystal may be unstable against one.", "The hull is built from a list of measured and predicted phases of these elements, in the same method. Most of those were relaxed by a learned potential and then loosely by DFT, which in a few left the potential's cell as it was.", "In our tests the cohesive energies of 22 transition metals missed by 0.4 eV per atom on average, and a compound carries its elements' errors in proportion.", "The states at the Fermi level are averaged over about 0.1 eV.", "A label such as Ti1 counts that element's sites, in the structure's order.", "The formation energy is relative to ω-Ti (lower in r²SCAN than its usual form), ferromagnetic fcc Co (lower in r²SCAN than its usual form) and fcc Pd (ferromagnetic in r²SCAN, unlike the real metal; the moments lower that metal by about 10 meV per Pd atom).", "Our list of phases has no other structure of this formula, so none was compared.", "r²SCAN puts the magnetic metals Cr, Fe and Co too low in energy beside many of their compounds, so one that has been made can seem unstable, most of all where that element is among its competing phases. In our tests, the formation energies of CoSb, Co₂P, Zr₂Co, HfCo₂, FeGe, FeSi and Cr₃Si lay about 0.1 to 0.2 eV per atom above measured ones, but those of Pt's alloys with Cr or Fe (CrPt₃, FePt, FePt₃ and Fe₃Pt) lay about as far below.", "r²SCAN can give a metal moments that are too large, or that the real one lacks, and can choose the wrong order."], "caution": "Some of these results are doubtful; see the notes after them.", "values": {"formation_energy_eV_per_atom": -0.465, "energy_above_hull_meV_per_atom": 60, "cohesive_energy_eV_per_atom": 4.92, "band_gap_eV": 0.0, "states_at_fermi_level_per_eV_per_atom": 0.9, "unenhanced_sommerfeld_coefficient_mJ_per_K2_per_mol_of_atoms": 2.12, "density_g_per_cm3": 7.96, "volume_Å3_per_atom": 15.09, "magnetic_order": "antiferromagnetic", "kind_of_order_is_decided_in_this_method": true, "net_moment_μB_per_formula_unit": 0.0, "dimensions_of_bonding": 3, "is_polar": false, "nearest_neighbours_Å": {"Ti–Ti": 2.61, "Ti–Co": 2.65, "Ti–Pd": 2.74}, "neighbours": {"Ti1": "8 Pd at 2.75 Å and 4 Ti (2 at 2.87 and 2 at 2.89 Å) [cuboctahedron]", "Ti2": "8 Pd (2 at 2.74 and 6 at 2.75 Å) and 4 Ti (2 at 2.87, 1 at 2.89 and 1 at 2.94 Å) [cuboctahedron]", "Ti3": "4 Ti (1 at 2.61, 2 at 2.87 and 1 at 2.94 Å), 4 Co (2 at 2.65 and 2 at 2.69 Å) and 4 Pd (2 at 2.76 and 2 at 2.79 Å) [cuboctahedron]", "Co": "8 Ti (4 at 2.65 and 4 at 2.69 Å), 2 Pd at 2.80 Å and 2 Co at 2.87 Å [cuboctahedron]", "Pd1": "8 Ti at 2.75 Å and 4 Pd (2 at 2.87 and 2 at 2.89 Å) [cuboctahedron]", "Pd2": "8 Ti at 2.74 to 2.79 Å, 1 Co at 2.80 Å and 3 Pd (2 at 2.87 and 1 at 2.89 Å) [cuboctahedron]"}, "lowest_mixture_of_other_formulas": [{"formula": "Ti2Pd3", "space_group": "Cmcm", "share_of_atoms": 0.5, "formation_energy_eV_per_atom": -0.616, "structure_is_from": "the Materials Project"}, {"formula": "Ti2Pd", "space_group": "I4/mmm", "share_of_atoms": 0.3, "formation_energy_eV_per_atom": -0.453, "structure_is_from": "the Materials Project"}, {"formula": "TiCo", "space_group": "Pm-3m", "share_of_atoms": 0.2, "formation_energy_eV_per_atom": -0.408, "structure_is_from": "the Materials Project"}], "energy_above_that_mixture_meV_per_atom": 60}, "structure": {"cell": {"a": 2.871, "b": 14.27, "c": 3.684}, "sites": [["Ti", "1a", 0, 0, 0], ["Ti", "2g", 0, 0.2026, 0.0002], ["Ti", "2g", 0, 0.4087, 0.9965], ["Co", "1d", 0.5, 0.5, 0.4886], ["Pd", "2h", 0.5, 0.1011, 0.5], ["Pd", "2h", 0.5, 0.3035, 0.5017]], "relaxed_in": "r²SCAN", "before_relaxation": {"source": "a calculated one from the Alexandria database", "space_group": "P4/mmm", "cell": {"a": 3.29, "c": 14.175}, "sites": [["Ti", "1a", 0, 0, 0], ["Ti", "2g", 0, 0, 0.2038], ["Ti", "2g", 0, 0, 0.4089], ["Co", "1d", 0.5, 0.5, 0.5], ["Pd", "2h", 0.5, 0.5, 0.1019], ["Pd", "2h", 0.5, 0.5, 0.3043]]}}, "notes_on_the_results": {"notes": ["The crystal's structure is within 0.1 Å of space group Pmmm.", "The crystal's relaxation began in space group P4/mmm with 10 atoms in the primitive cell, and didn't keep that symmetry.", "Against the structure on which the magnetic orders were first compared, the lowest one's relaxation strains the crystal by up to 12.6%."]}, "run_times": {"relaxation_and_ground_state": ["The learned potential PET-OMat, first guess at the structure, which DFT may not use (10 atoms): 9 s on 4 vCPUs (AMD EPYC).", "r²SCAN single point, 6 runs (10 atoms): from 10 s (256 k-points, light settings) to 35 s (576 k-points, spin-polarised) on 4 vCPUs, summing to 2.3 min.", "r²SCAN single point, 8 runs (spin-polarised): from 15 s (20 atoms, 128 k-points, light settings) to 58 s (40 atoms, 64 k-points, light settings) on 16 vCPUs (AMD EPYC), summing to 4.5 min.", "r²SCAN relaxation, 5 runs (spin-polarised): from 21 s (10 atoms, 256 k-points, 6 steps) to 74 s (20 atoms, 140 k-points, 10 steps) on 16 vCPUs (AMD EPYC), summing to 4.6 min.", "r²SCAN single point with band energies (20 atoms, 288 k-points, bands at 174 k-points, spin-polarised): 2.1 min on 16 vCPUs (AMD EPYC).", "Together these used 3.2 vCPU-hours."]}}